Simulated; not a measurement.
{"formula": "Rb2Cd3Cl8", "space_group": "C2/m", "property": "refractive index and optical absorption", "method": {"name": "r²SCAN+rVV10 by independent particles, moved to HSE06's gap, without excitons, local fields, phonons or spin–orbit coupling", "program": "dft", "known_error": "In our tests on 54 crystals with direct gaps over 1.2 eV, it missed the refractive index measured below the gap by 3% on average, while Abbe numbers were about a quarter too high, and absorption near the edge was often only half the measured."}, "notes": ["The onsets rest on HSE06's gap, which is too narrow in such halides, and leave out excitons, which lower a real edge and so take back part of that error. In our tests on five, that gap lay from 1.5 eV under the measured edge of absorption to 0.3 above it.", "The remaining notes are on the crystal's structure and ground state.", "The gap of a halide in r²SCAN+rVV10 is typically 25 to 35% too narrow, by our tests."], "structure": {"cell": {"a": 15.538, "b": 7.809, "c": 6.774, "beta": 107.77}, "sites": [["Rb", "4i", 0.2641, 0, 0.8301], ["Cd", "2a", 0, 0, 0], ["Cd", "4h", 0, 0.2595, 0.5], ["Cl", "4i", 0.0979, 0, 0.4015], ["Cl", "4i", 0.3909, 0, 0.5401], ["Cl", "8j", 0.0963, 0.2323, 0.8898]], "relaxed_in": "r²SCAN+rVV10", "starting_structure": "a calculated one from the Open Quantum Materials Database"}, "values": {"refractive_index_at_long_wavelengths": 1.69, "electronic_permittivity": 2.84, "refractive_index_at_589_nm": 1.71, "refractive_index_at_589_nm_by_polarisation": {"along a": 1.7, "perpendicular to the ab plane": 1.71, "along b": 1.71}, "birefringence_at_long_wavelengths": 0.009, "birefringence_at_589_nm": 0.01, "abbe_number": 40, "onset_of_direct_absorption_at_1_per_μm_eV": 5.39, "onset_above_band_gap_eV": 0.34, "onset_of_direct_absorption_at_10_per_μm_eV": 6.04, "direct_absorption_at_589_nm_per_μm": 0, "efficiency_of_an_ideal_solar_cell_0.5_μm_thick_by_direct_absorption_percent": 0.0}, "ground_state": {"method": "r²SCAN+rVV10", "program": "dft", "energy_above_hull_meV_per_atom": 34, "magnetic_order": "none"}, "notes_on_the_results": {"notes": ["Every transition is moved up by 0.80 eV, which makes the least direct gap 5.13 eV, as in HSE06. The band gap in HSE06 is 5.05 eV, and without phonons nothing is absorbed between the two.", "The transition across r²SCAN+rVV10's least direct gap, at Γ, is forbidden or nearly so: its Kane energy 2|p|²/m is under 0.01 eV. The first transition at that point whose mean Kane energy is 1 eV or more lies 0.26 eV higher.", "Some polarisation reaches 1 per μm at 5.38 eV, and at 5.55 eV all of them do, a spread of 0.18 eV. The first polarisation lies along b and the last nearly perpendicular to the bc plane, 90° apart.", "Up to 12 eV, the mean ε₂, smoothed by 0.1 eV, has peaks of 1.7 at 6.9 eV, 4.1 at 8.7 eV and 3.4 at 11.3 eV."]}, "run_times": {"this_property": ["HSE06 single point with band energies (13 atoms, 16 k-points, bands at 4 k-points): 21 s on 16 vCPUs (Intel Xeon).", "r²SCAN+rVV10 single point with independent-particle optics (13 atoms, 48 k-points, 24-point k-mesh for the optics, 136 bands, k·p interpolation between the k-points): 1.9 min on 4 vCPUs (Intel Xeon).", "r²SCAN+rVV10 single point with independent-particle optics (13 atoms, 48 k-points, 1 k-point for the optics, 34 empty bands): 83 s on 4 vCPUs (Intel Xeon).", "Together these used 19 vCPU-minutes."]}}